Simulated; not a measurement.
{"formula": "CrI2Cl", "space_group": "C2/m", "property": "magnetocrystalline anisotropy and orbital moments", "method": {"name": "r²SCAN with spin–orbit coupling, in the projected form, by second variation", "program": "dft", "known_error": "On insulators with first-row d³ or high-spin d⁵ ions in our tests, it missed the measured anisotropy by up to 0.35 meV per magnetic atom. On eight of those in the DFT code, second variation missed by up to 0.13 meV, which was half of that crystal's measured value, and gave the wrong sign for one with a tiny anisotropy. r²SCAN has no unique form for spins that can tilt. On 60 random magnets with small cells, in the DFT code but with older PAW data and coarser k-meshes, the spin–orbit part in its multicollinear form, which we trust less, differed from the projected form's by a median of 21%, and had the other sign for 6. In the projected form, second variation came within 10% of self-consistent runs for 56 of the 58 of those that had both."}, "notes": ["These values belong to the calculated collinear order, which may well not be the real one, and another order would have others.", "The anisotropy field is 2K/M, the magnetic hardness is √(K/μ₀M²), and the bound on the energy product is for a coercivity as large as that field.", "None of the insulators with first-row d³ or high-spin d⁵ ions that we set against measurement had a measured anisotropy over 0.3 meV per magnetic atom. Where the calculated one was larger, PBE and r²SCAN have differed by as much as a factor of two or three.", "The anisotropy is for 0 K, and includes the dipolar energy. We haven't tested the orbital moments against measurements.", "The remaining notes are on the crystal's structure and ground state.", "In our tests on five chlorides and bromides, the gap in r²SCAN with a U was up to 1.5 eV too narrow.", "r²SCAN+U+rVV10 can choose the wrong magnetic order, or give one to a crystal that really has none."], "caution": "Some of these results are doubtful; see the notes after them.", "values": {"anisotropy_constant_MJ_per_m3": 0.43, "anisotropy_energy_meV_per_magnetic_atom": 0.33, "easy_axis": "[−0.45 0 1]", "hard_axis": "b", "direction_is_clear_of_the_known_error": false, "anisotropy_field_T": 3.9, "magnetic_hardness_parameter": 2.63, "bound_on_the_energy_product_kJ_per_m3": 15, "spin_magnetisation_T": 0.28, "orbital_moments_μB": {"spins along [−0.45 0 1]": {"Cr": 0.032, "I": 0.022}, "spins along [1 0 0.65]": {"Cr": 0.031, "I": 0.02}}}, "structure": {"cell": {"a": 6.819, "b": 11.196, "c": 6.928, "beta": 107.95}, "sites": [["Cr", "4g", 0, 0.157, 0], ["I", "8j", 0.2471, 0.3258, 0.2375], ["Cl", "4i", 0.1933, 0, 0.2036]], "relaxed_in": "r²SCAN+U+rVV10 (U = 1 eV on Cr)", "starting_structure": "a calculated one from the Open Quantum Materials Database"}, "ground_state": {"method": "r²SCAN+U+rVV10", "program": "dft", "energy_above_hull_meV_per_atom": 21, "magnetic_order": "ferromagnetic", "kind_of_order_is_decided_in_this_method": false}, "notes_on_the_results": {"notes": ["Spin–orbit coupling is added to the collinear state by second variation. In r²SCAN the spin moments within atomic spheres are Cr 2.83, I −0.07 μB. This calculation leaves out the U, so its moments and gap differ from the ground state's. Without spin–orbit coupling, and on a rough k-mesh, the gap is about 1.2 eV.", "The easiest direction comes out as [−0.45 0 1]. Spins along [1 0 0.65] cost 0.335 meV per magnetic atom more, and along b, the hardest, 0.515. The barrier between the first two is K = 0.43 MJ/m³. In our tests on insulators semilocal functionals have missed by as much as this K, so which direction is easiest is in some doubt.", "In meV per magnetic atom, the energy along [1 0 0.65] less that along [−0.45 0 1] is made of +0.341 from spin–orbit coupling in second variation and −0.006 from the dipolar fields between the atoms (without a sample's shape). Half the change in each element's spin–orbit energy is Cr −0.052, I +0.347, Cl +0.014. That splits what two elements cause together equally between them, and would add up to the first part if second order were exact.", "Orbital moments are means over a site's atoms, projected on orthogonalised (Löwdin) atomic orbitals, in second variation, and positive where parallel to the atom's spin.", "The dipolar part is summed over the spin density of the run without spin–orbit coupling. It leaves out each atom's field on itself, taking an atom to be all the points that lie nearest to it. With touching spheres as the atoms, it would be −0.005 meV per magnetic atom, in place of −0.006.", "In its projected form, r²SCAN sees the spin density only along the direction that is being tested, so a tilt of the spins away from that direction has no exchange field.", "The finest k-mesh has 288 points, with a smearing of 0.05 eV. The directions are compared by their free energies at that smearing. The PAW data and the cutoff, of 528 eV, are the defaults of the DFT code.", "The remaining notes are on the crystal's structure and ground state.", "The magnetic order is undecided, since the lowest states are too close to rank with confidence.", "The gap depends on the order: in r²SCAN+U+rVV10 and on the same k-points, another state, with opposed spins and no net moment, has a gap that is 0.23 eV wider."]}, "run_times": {"this_property": ["r²SCAN single point (8 atoms, 36 k-points, spin-polarised): 16 s on 4 vCPUs (Intel Xeon).", "NumPy and SciPy, dipolar sum over the spin density: 8 s on 4 vCPUs (Intel Xeon).", "r²SCAN single point with force-theorem magnetic anisotropy, continued from the converged state, 2 runs (8 atoms, 36 k-points, spin-polarised): 43 s and 2.0 min (288-point k-mesh for the non-self-consistent bands) on 4 vCPUs (Intel Xeon).", "Together these used 12 vCPU-minutes."]}}